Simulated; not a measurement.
{"film": "Ru", "face": "Ru(0001)", "precursor": "Ru(CO)5", "co_reactants": ["O2", "NH3"], "about": "A calculated cycle of thermal atomic layer deposition (ALD), in growth on one face of the film itself, so it says nothing of nucleation on another material. Its values are calculated, and use a measurement only where they say so. The precursor and the process may never have been tried, and volatility wasn't calculated. * marks an adsorbed species, (g) a gas and (s) a solid. Formulas show which atoms are joined, and no multiple bonds.", "caveat": "In rev-vdW-DF2's tests of this slab with Cl, CO and an adatom, a finer k-mesh than the energies' moved an energy of adsorption by up to 0.01 eV (0.5%), a wider cell (where the site was the same) by 0.01 eV (0.6%), and more held layers by 0.07 eV (3.3%), where the percentages are of those energies' mean size.", "series": ["Thermal ALD on Ru(0001) with O2 and then NH3, in which the metal's precursor changes", "Thermal ALD on Ru(0001) from Ru(CO)5, in which the co-reactant changes", "Thermal ALD from Ru(CO)5 and O2 and then NH3, in which the film or its face changes"], "conditions": "Ru(CO)5 at 10 Pa for 2 s, then O2 at 100 Pa for 10 s, then NH3 at 100 Pa for 10 s, each followed by 5 s in vacuum.", "method": {"slab": "The slab was cut from the crystal at rev-vdW-DF2's lattice (a = 2.711, c = 4.276 Å), and is 6.4 Å thick, with its lowest 50% of atoms held.", "dft": "Plane-wave PAW DFT in our DFT code. Each adsorbed fragment and each step was calculated alone on a slab about 11 to 14 Å wide. Learned potentials proposed poses and paths, and rev-vdW-DF2 gave the structures and the adsorbates' harmonic vibrations. r²SCAN+rVV10, optB88-vdW and RPBE are single points on those. optB88-vdW is close kin to rev-vdW-DF2, so their agreement shows little. RPBE has no dispersion, and can leave a molecule unbound on those structures, which acts as a false barrier to its landing, so its kinetics means little for bulky precursors.", "network": "The steps were listed by rule: the loss of each ligand, the scissions of small fragments, chosen transfers of H and of ligands, and the ways to volatile products. A step outside that list may be faster. A metal complex or silane that any of our cycles doses is taken only in the pose in which it lands, even where a step makes it on the face. Some have a form that is lower by 0.2 to about 2 eV, so such a step can be far too slow. No step here joins C* to C2*, which can matter. ", "rates": "Harmonic transition-state theory, on the adsorbates' own modes less a saddle's lowest, with those under 50 cm⁻¹ raised to that, and ideal gases with their full entropy. There's no tunnelling, and equivalent paths count once. Diffusion and a molecule's landing in its adsorbed state are assumed to have no barrier. An atom joins or leaves a solid, with no barrier, as a bare adatom. On a flat face a lone one usually lies well above the solid, so the last ligand may leave more easily at a real step or island. A metal atom can also do so with one of the face's O, as at a kink, and in a further run with one halogen. Either can give etching, which may or may not be real. Where DFT's layers of a compound film's own elements, or of Al or Zn, gather into islands, atoms also pass straight between those and the solids, which can speed etching as well as growth, though a step's values are a lone adatom's. Other atoms first have to leave theirs.", "simulation": "Our own mean-field rate equations, with 15 sites a nm² and nothing fitted to measurements, ran from the clean face for up to 100 cycles. Residues can go on building up for thousands, so even a growth that isn't marked as still changing may later fall, or stop. By-products never return, one with a metal, Si or B but no C or H leaves no faster than its vapour pressure in that functional allows (where it isn't also a reactant, and the calculated solids and 100 Pa of O2 can make it up; RPBE's is often many powers of ten above the others', and can give false etching), and the face keeps its structure. In a cycle, residues stay on top and block the face, and a solid that their chemical potentials favour is only noted. The precursor was also run by itself, on the steps that all its cycles on this face share, and once more with its metal's carbides, nitrides, oxides and phosphides free to grow and one atomic layer of the film within reach. Any carbon of its own can also become graphite, with no barrier, in a third such run, and in no other. In those three its own O, and its N except on a nitride, are crowded as its other fragments are. No other solid has a surface of its own, so the model can miss the growth of an oxide that ends a real window. The cycles ended sooner only where they repeated exactly, or were very slow to integrate. Any others are marked as still changing if their deposit varied by over 5% plus 0.005 atoms a nm² in the last 30, unless they swing. A swing's mean can depend on the time steps. Bare foreign adatoms that are under 1e-20 a site name no solid, unless the face also holds islands of them, or bare carbon chains.", "crowding": "A fragment's binding weakens as in DFT's layers of it, or of one with the same two or more atoms other than H, and steeply beyond the densest, which a small cell can make too sharp for a large ligand. Any other, and NH3, is raised by the layer's spreading pressure times its van der Waals footprint, and if it's volatile by at most its binding. Any attraction in DFT's layers is left out, unless single atoms gather into islands. A gas with a calculated vapour pressure counts as volatile above 1e-4 Pa, a sharp switch that can itself start or stop the growth. Only this cycle's own layers lend their curves, so another cycle on this face may crowd the same fragment differently. A molecule that may lie on top of the layer takes almost no room, so one that evaporates slowly can pile up past a layer. A metal complex's saddle is raised as its reactants are, and any other by the mean of its two sides. There are no hydrogen bonds between unlike species, so NH3 and H2O are hindered too much. In 5678 of our rev-vdW-DF2 calculations of a fragment or a saddle in a layer of another, made after this rule was chosen, the mean rise was 0.52 eV, and 0.80 eV by this rule, whose mean error was 0.50 eV (77% of the rises' mean size). 40% of those layers were of O, CO, Cl or F, and 75% on pure metals. A full layer can jam, since a step's products need their whole size in it, which can give a false lack of growth. Growth can be very sensitive to those sizes: making one residue 7% smaller cut one cycle's a hundredfold, and giving fragments that differ only in H their own sizes, in place of one, moved some onsets by over 200 K, in several functionals alike. The model also assumes that H crowds only H, that bare metal atoms crowd only each other, that a co-reactant's own O, N, halogen, Si, B, Al or Zn species crowd only each other (but for O beside a halide or oxide precursor), and that all the rest crowd each other. In DFT's layers those groups do crowd each other. The assumption stands in for a real layer's defects and for reactions on top of it, so the groups' amounts can add up to more than a real face holds. One further run has a single group."}, "checks_against_measurements": ["This model missed our pass mark against published processes (70% of each outcome right, and temperatures within 50 K, better than guessing their median and 75% in order). So did an earlier version, whose cases guided its changes. It ran at its own doses, on flat faces, and is fitted to no case, but wasn't built blind to any. Growth counted, self-limited or not, at any temperature that the paper tried, unless one foreign solid stayed favoured. The figures are rev-vdW-DF2's. Its new cases are too few for a pass. Of 6 processes that grew the metal, it grew it in 3, but all of those are just old cases with one more dose. In 6 that grew an oxide or a nitride, it grew no metal, but nothing else either. For 7 precursors, its temperatures of decomposition were a mean 219 K from the published ones (42% of the absolute temperature; +162 K with its sign), or 120 K (23%; +40 K) if their carbon can become graphite, against 85 K for guessing their median. Many of the published ones are only upper bounds, and one is disputed. On the old cases, which are no test of the changes, it grew the metal in 19 of the 24 that did (RPBE in 4, and rev-vdW-DF2 in 2 if every adsorbate crowds every other), and wrongly in 3 of the 11 that didn't. It was off by 78 K (16%; +58 K) in 18 lowest reported temperatures of growth, against 47 K for guessing, and by 267 K (50%; +255 K) in 8 of decomposition, or 126 K (24%; +37 K) with graphite, against 86 K. Temperatures outside 50 to 650 °C count as those ends, and without graphite 9 of the 15 precursors didn't decompose below 650 °C. Most of the processes that grew the metal burn the ligands of Ru, Rh or Ir, and none confirms the model's growth from a chloride, or of a silicide or an aluminide.", "Against the tabulated enthalpies of 26 whole reactions of 12 precursors (halides, carbonyls and RuO₄), for each molecule of precursor, the mean absolute error was 1.57 eV (47% of the mean size) in rev-vdW-DF2, 1.59 (47%) in r²SCAN+rVV10, 1.94 (57%) in optB88-vdW and 1.76 (52%) in RPBE. Every one was too far uphill in every method, so the methods' spread doesn't show this error. VASP repeated three of them in all but RPBE, and was a further 0.05 to 0.36 eV uphill (2% to 13% of the error). In rev-vdW-DF2, 93 differences between them of over 0.3 eV (5.1 on average) were 15% off, and 95% had the right sign. So rev-vdW-DF2 missed our pass mark (0.5 eV and 15%). For 3 that burn two precursors' ligands, the mean absolute error was 5.53 eV (8.9% of the mean size) in rev-vdW-DF2, 4.46 (7.1%) in r²SCAN+rVV10, 5.67 (9.1%) in optB88-vdW and 4.88 (7.8%) in RPBE. So rev-vdW-DF2 missed our pass mark (the same).", "Against 15 barriers of small molecules on Ru, Rh, Ir and NiAl, derived from measurements (three are those of functionals that match molecular beams, one of them RPBE), the mean absolute error was 0.41 eV (46% of the mean size) in rev-vdW-DF2, 0.50 (55%) in r²SCAN+rVV10, 0.35 (39%) in optB88-vdW and 0.16 (18%) in RPBE. On average rev-vdW-DF2 put the 7 from the gas 0.56 eV (77%) too low, the 5 splittings on the surface 0.29 eV (31%) too low and the 3 recombinations 0.28 eV (22%) too high. In rev-vdW-DF2, 29 differences between them of over 0.2 eV (0.87 on average) were 58% off, and 86% had the right sign. So rev-vdW-DF2 missed our pass mark (0.2 eV and 25%, with differences under 50% off and 85% right in sign). RPBE met it. Trends between faces are barely tested. No measured case had a halogen, a precursor or a large ligand, or was on Mo or a silicide.", "Against 9 binding energies of H, O and small molecules on Ru, Rh and Ir, derived from measurements, the mean absolute error was 0.33 eV (29% of the mean size) in rev-vdW-DF2, 0.49 (43%) in r²SCAN+rVV10, 0.33 (29%) in optB88-vdW and 0.29 (25%) in RPBE. In rev-vdW-DF2, all of them were too strong. RPBE's error is mostly that of NH₃ and two alkanes, which it binds too weakly or not at all. In rev-vdW-DF2, 7 differences between them of over 0.2 eV (0.61 on average) were 25% off, and 100% had the right sign. So rev-vdW-DF2 missed our pass mark (0.2 eV and 25%, with differences under 50% off and 85% right in sign). Trends between faces are barely tested. No measured case had a halogen, a precursor or a large ligand, or was on Mo or a compound."], "this_network": {"fragments": 59, "steps": {"with a saddle": 105, "with no saddle on their lowest proposed path": 3, "with an estimated top": 2}, "layers": 16}, "how_steps_are_given": "Each functional's list is the reaction energy and the barrier (electronic, in eV), and log10 of the rate constant per second at 200, 300 and 400 °C. All are for the bare face, and count from reactants that lie apart, so crowding changes them. A rate is the constant times each reactant's coverage, and a landing's is for one site at its dose's pressure. The bonds and the prefactor are rev-vdW-DF2's, and the prefactor goes with the electronic barrier at 300 °C. The lists of fastest steps rank only scissions, chosen transfers and desorption, and not additions or most other reverse steps, which may be faster.", "cycle": {"simulation": "rev-vdW-DF2's at 75 °C", "outcome": "self-limited growth", "its last cycle's balance for each Ru atom, to two figures, without traces but with side reactions, which an endless supply of gas can make huge": "Ru(CO)5(g) + 2.2 O2(g) → Ru(s) + 4.4 CO2(g) + 0.57 CO(g)", "route": "One closed route along that cycle's net flows, for one unit of Ru. Others run beside it, so its net reaction needn't be the balance. On balance this route takes up no NH3.", "net": {"reaction": "Ru(CO)5(g) + 5/2 O2(g) → Ru(s) + 5 CO2(g)", "electronic energy, and free energy at 200, 300 and 400 °C with each gas at 1 bar, in eV": {"rev-vdW-DF2": [-12.55, -12.9, -13.0, -13.1], "r²SCAN+rVV10": [-12.52, -12.87, -12.97, -13.07], "optB88-vdW": [-12.4, -12.75, -12.85, -12.94], "RPBE": [-12.13, -12.48, -12.57, -12.67]}, "agreement": "The functionals agree on the sign at 300 °C, where they differ by up to 0.43 eV, or 3% of its mean size.", "by_other_methods": {"about": "Enthalpy at 298 K, partly from measurement. The gases and the solid's free atoms are in each method, in Gaussians, with rev-vdW-DF2's vibrations. The atoms condense by their elements' measured enthalpies of sublimation (CRC Handbook, 2000), and a compound forms from its elements in rev-vdW-DF2. It has no spin–orbit coupling, whose lowering of a heavy atom would put deposition further downhill. No rate or simulation uses it. Against the tabulated enthalpies of 12 reductions of gaseous halides and oxides by H₂, the mean absolute error was 0.46 eV (20% of the mean size) in ωB97M-V, 0.55 (23%) in ωB97M(2) and 0.35 (15%) in CCSD(T). So ωB97M-V missed our pass mark (0.5 eV and 15%). On the 26 reactions by which the slabs' methods were checked, the mean absolute error was 0.72 eV (21% of the mean size) in ωB97M-V, 0.85 (25%) in ωB97M(2) and 0.32 (9.4%) in CCSD(T). On the 3 that burn ligands, the mean absolute error was 1.68 eV (2.7% of the mean size) in ωB97M-V, 1.68 (2.7%) in ωB97M(2) and 0.32 (2.1%) in CCSD(T) (on the 1 that gave a value). No scored case had Rh or Ir.", "enthalpy_at_25_°C_eV": {"CCSD(T)": -12.56, "ωB97M-V": -13.02, "ωB97M(2)": -12.22}}}, "doses": [{"dose": "Ru(CO)5", "sum": "Ru(CO)5(g) → Ru(CO)5*", "steps": [{"step": "Ru(CO)5(g) → Ru(CO)5*", "rev-vdW-DF2": [-4.55, 0.0, 3.7, 3.7, 3.6], "r²SCAN+rVV10": [-5.32, 0.0, 3.7, 3.7, 3.6], "optB88-vdW": [-4.32, 0.0, 3.7, 3.7, 3.6], "RPBE": [-2.15, 0.0, 3.7, 3.7, 3.6]}]}, {"dose": "O2", "sum": "Ru(CO)5* + 5/2 O2(g) → Ru(s) + 5 CO2(g)", "steps": [{"step": "Ru(CO)5* → Ru(CO)4* + CO*, with no saddle by assumption", "note": "Many starts of Ru(CO)5* fell apart as they relaxed on the learned potential PET-MAD, so the simulation lets it split and rejoin with no saddle, beside any path that has one. DFT didn't test that.", "reaction_energy_eV": {"rev-vdW-DF2": -0.22, "r²SCAN+rVV10": -0.18, "optB88-vdW": -0.19, "RPBE": -0.45}}, {"step": "Ru(CO)4* → Ru(CO)3* + CO*", "rev-vdW-DF2": [-0.49, 0.24, 11.0, 11.5, 11.9], "r²SCAN+rVV10": [-0.46, 0.36, 9.8, 10.5, 11.0], "optB88-vdW": [-0.59, 0.1, 12.5, 12.8, 12.9], "RPBE": [-0.72, 0.0, 13.0, 13.1, 13.1], "bonds_at_the_saddle": "Ru–O 2.75 Å", "log10_prefactor": 13.6}, {"step": "Ru(CO)3* → Ru(CO)2* + CO*", "note": "Its top isn't a converged saddle, but is held where a learned potential's was.", "rev-vdW-DF2": [-0.11, 0.21, 11.0, 11.3, 11.6], "r²SCAN+rVV10": [-0.18, 0.24, 10.7, 11.1, 11.4], "optB88-vdW": [-0.08, 0.23, 10.8, 11.2, 11.5], "RPBE": [-0.05, 0.26, 10.4, 10.9, 11.2], "log10_prefactor": 13.2}, {"step": "Ru(CO)2* → Ru(CO)* + CO*", "rev-vdW-DF2": [0.18, 0.41, 9.1, 9.9, 10.5], "r²SCAN+rVV10": [0.25, 0.51, 8.0, 9.0, 9.7], "optB88-vdW": [0.07, 0.33, 10.0, 10.6, 11.1], "RPBE": [-0.23, 0.13, 12.1, 12.4, 12.6], "bonds_at_the_saddle": "Ru–O 3.27 Å", "log10_prefactor": 13.5}, {"step": "Ru(CO)* → Ru* + CO*", "rev-vdW-DF2": [-0.19, 0.27, 10.0, 10.5, 10.9], "r²SCAN+rVV10": [-0.21, 0.27, 9.9, 10.5, 10.8], "optB88-vdW": [-0.22, 0.26, 10.1, 10.5, 10.9], "RPBE": [-0.22, 0.31, 9.6, 10.2, 10.6], "bonds_at_the_saddle": "Ru–C 2.84 Å", "log10_prefactor": 12.9}, {"step": "O2(g) → O2*", "times": "5/2", "rev-vdW-DF2": [-1.0, 0.0, 5.2, 5.1, 5.1], "r²SCAN+rVV10": [-0.82, 0.0, 5.2, 5.1, 5.1], "optB88-vdW": [-1.02, 0.0, 5.2, 5.1, 5.1], "RPBE": [-0.36, 0.0, 5.2, 5.0, 4.7]}, {"step": "O2* → 2 O*, with no saddle by assumption", "times": "5/2", "note": "Many starts of O2* fell apart as they relaxed on the learned potential PET-MAD, so the simulation lets it split and rejoin with no saddle, beside any path that has one. DFT didn't test that.", "reaction_energy_eV": {"rev-vdW-DF2": -5.12, "r²SCAN+rVV10": -5.59, "optB88-vdW": -5.11, "RPBE": -4.73}}, {"step": "CO* + O* → CO2*", "times": "5", "rev-vdW-DF2": [1.39, 1.67, -4.9, -1.8, 0.4], "r²SCAN+rVV10": [1.45, 1.85, -6.7, -3.3, -0.9], "optB88-vdW": [1.46, 1.68, -5.0, -1.9, 0.3], "RPBE": [1.5, 1.68, -4.9, -1.8, 0.3], "bonds_at_the_saddle": "O–C 1.69 Å", "log10_prefactor": 12.9}, {"step": "CO2* → CO2(g)", "times": "5", "rev-vdW-DF2": [0.5, 0.5, 10.9, 11.8, 12.4], "r²SCAN+rVV10": [0.74, 0.74, 8.3, 9.7, 10.6], "optB88-vdW": [0.45, 0.45, 11.4, 12.2, 12.8], "RPBE": [-0.37, 0.0, 13.0, 13.1, 13.1], "log10_prefactor": 16.2}, {"step": "Ru* → Ru(s)", "reaction_energy_eV": {"rev-vdW-DF2": -1.34, "r²SCAN+rVV10": -1.37, "optB88-vdW": -1.26, "RPBE": -1.24}}]}]}, "competing_reactions": {"fastest_steps_of_each_reactant_and_ligand": {"Ru(CO)5*": [{"step": "Ru(CO)5* → Ru(CO)4* + CO*", "rev-vdW-DF2": [-0.22, 0.04, 12.5, 12.6, 12.6], "r²SCAN+rVV10": [-0.18, 0.08, 12.0, 12.2, 12.3], "optB88-vdW": [-0.19, 0.01, 12.8, 12.8, 12.8], "RPBE": [-0.45, 0.0, 13.0, 13.1, 13.1], "bonds_at_the_saddle": "Ru–O 2.89 Å", "log10_prefactor": 12.9}, {"step": "Ru(CO)5* + O* → Ru(CO)4* + CO2*", "note": "Its top isn't a converged saddle, but is held where a learned potential's was.", "rev-vdW-DF2": [1.17, 1.5, -4.0, -1.2, 0.8], "r²SCAN+rVV10": [1.27, 1.69, -6.1, -2.9, -0.7], "optB88-vdW": [1.26, 1.51, -4.1, -1.3, 0.7], "RPBE": [1.04, 1.25, -1.4, 0.9, 2.6], "log10_prefactor": 12.0}, {"step": "Ru(CO)5* → Ru(CO)5(g)", "rev-vdW-DF2": [4.55, 4.55, -28.8, -20.4, -14.5], "r²SCAN+rVV10": [5.32, 5.32, -37.0, -27.1, -20.2], "optB88-vdW": [4.32, 4.32, -26.4, -18.4, -12.8], "RPBE": [2.15, 2.15, -3.3, 0.7, 3.5], "log10_prefactor": 19.6}], "O2*": [{"step": "O2* → 2 O*", "note": "Its lowest proposed path had no saddle. Any further barrier is the height of a pose on that path over the lowest one.", "rev-vdW-DF2": [-5.12, 0.0, 13.0, 13.1, 13.1], "r²SCAN+rVV10": [-5.59, 0.0, 13.0, 13.1, 13.1], "optB88-vdW": [-5.11, 0.0, 13.0, 13.1, 13.1], "RPBE": [-4.73, 0.0, 13.0, 13.1, 13.1], "log10_prefactor": 13.1}, {"step": "O2* → O2(g)", "rev-vdW-DF2": [1.0, 1.0, 5.8, 7.5, 8.7], "r²SCAN+rVV10": [0.82, 0.82, 7.7, 9.1, 10.1], "optB88-vdW": [1.02, 1.02, 5.5, 7.3, 8.5], "RPBE": [0.36, 0.36, 12.6, 13.1, 13.1], "log10_prefactor": 16.3}], "NH3*": [{"step": "NH3* → NH3(g)", "rev-vdW-DF2": [1.19, 1.19, 3.7, 5.6, 7.0], "r²SCAN+rVV10": [1.3, 1.3, 2.4, 4.6, 6.1], "optB88-vdW": [1.17, 1.17, 3.9, 5.8, 7.2], "RPBE": [0.64, 0.64, 9.5, 10.4, 11.1], "log10_prefactor": 16.1}, {"step": "NH3* + O* → NH2* + OH*", "rev-vdW-DF2": [0.55, 1.15, 1.0, 3.0, 4.4], "r²SCAN+rVV10": [0.57, 1.22, 0.3, 2.4, 3.9], "optB88-vdW": [0.58, 1.14, 1.1, 3.1, 4.5], "RPBE": [0.66, 1.13, 1.2, 3.2, 4.6], "bonds_at_the_saddle": "N–H 2.07 Å, H–O 0.99 Å", "log10_prefactor": 13.1}, {"step": "NH3* → NH2* + H*", "rev-vdW-DF2": [-0.18, 1.21, 1.0, 3.0, 4.4], "r²SCAN+rVV10": [-0.24, 1.24, 0.7, 2.8, 4.2], "optB88-vdW": [-0.12, 1.27, 0.4, 2.5, 3.9], "RPBE": [-0.01, 1.36, -0.6, 1.7, 3.2], "bonds_at_the_saddle": "N–H 1.42 Å", "log10_prefactor": 13.7}], "CO*": [{"step": "CO* → CO(g)", "rev-vdW-DF2": [2.03, 2.03, -5.3, -1.7, 0.8], "r²SCAN+rVV10": [2.22, 2.22, -7.3, -3.4, -0.6], "optB88-vdW": [1.99, 1.99, -4.8, -1.3, 1.1], "RPBE": [1.65, 1.65, -1.2, 1.7, 3.7], "log10_prefactor": 16.2}, {"step": "CO* → C* + O*", "rev-vdW-DF2": [-0.25, 2.03, -8.7, -5.1, -2.5], "r²SCAN+rVV10": [-0.44, 2.07, -9.1, -5.4, -2.8], "optB88-vdW": [-0.18, 2.13, -9.8, -5.9, -3.2], "RPBE": [0.21, 2.42, -12.9, -8.5, -5.4], "bonds_at_the_saddle": "C–O 1.77 Å", "log10_prefactor": 12.8}]}, "the_precursor_alone": {"about": "One dose and purge of the precursor on the clean face at 400 °C, in rev-vdW-DF2's simulation.", "gases_given_off_less_taken_up_per_nm2": {"CO(g)": 650000, "Ru(CO)5(g)": -130000}, "left_on_each_nm2": {}, "one_of_its_routes": "Ru(CO)5(g) → Ru(s) + 5 CO(g)", "steps": [{"step": "Ru(CO)5(g) → Ru(CO)5*", "values": "as above"}, {"step": "Ru(CO)5* → Ru(CO)4* + CO*, with no saddle by assumption", "values": "as above"}, {"step": "Ru(CO)4* → Ru(CO)3* + CO*", "values": "as above"}, {"step": "Ru(CO)3* → Ru(CO)2* + CO*", "values": "as above"}, {"step": "Ru(CO)2* → Ru(CO)* + CO*", "values": "as above"}, {"step": "Ru(CO)* → Ru* + CO*", "values": "as above"}, {"step": "CO* → CO(g)", "times": "5", "values": "as above"}, {"step": "Ru* → Ru(s)", "values": "as above"}]}, "by_thermodynamics": {"about": "Each reactant's most favourable overall reaction by itself or with the film, whatever its rate, among the calculated solids and this network's gases, by rev-vdW-DF2's free energy at 300 °C.", "Ru(CO)5": {"reaction": "Ru(CO)5(g) → Ru(s) + 5/2 C(s) + 5/2 CO2(g)", "electronic energy, and free energy at 200, 300 and 400 °C with each gas at 1 bar, in eV": {"rev-vdW-DF2": [-2.92, -3.33, -3.42, -3.5], "r²SCAN+rVV10": [-3.01, -3.42, -3.51, -3.6], "optB88-vdW": [-2.74, -3.15, -3.24, -3.33], "RPBE": [-2.17, -2.57, -2.67, -2.75]}, "agreement": "The functionals agree on the sign at 300 °C, where they differ by up to 0.84 eV, or 26% of its mean size."}, "O2": {"reaction": "Ru(s) + O2(g) → RuO2(s)", "electronic energy, and free energy at 200, 300 and 400 °C with each gas at 1 bar, in eV": {"rev-vdW-DF2": [-3.52, -2.56, -2.37, -2.18], "r²SCAN+rVV10": [-3.73, -2.77, -2.58, -2.4], "optB88-vdW": [-3.79, -2.83, -2.64, -2.45], "RPBE": [-2.5, -1.54, -1.35, -1.16]}, "agreement": "The functionals agree on the sign at 300 °C, where they differ by up to 1.29 eV, or 58% of its mean size."}, "NH3": {"reaction": "NH3(g) → 3/2 H2(g) + 1/2 N2(g)", "electronic energy, and free energy at 200, 300 and 400 °C with each gas at 1 bar, in eV": {"rev-vdW-DF2": [0.84, -0.01, -0.12, -0.24], "r²SCAN+rVV10": [0.99, 0.14, 0.03, -0.09], "optB88-vdW": [0.77, -0.08, -0.19, -0.31], "RPBE": [0.8, -0.05, -0.16, -0.28]}, "agreement": "The functionals disagree on the sign at 300 °C, where they differ by up to 0.22 eV, or 176% of its mean size."}}, "decomposition_in_the_gas": {"method": "Single points in Gaussian bases in our DFT code, on PBE0-D3(BJ) structures, for the single steps that a search with the learned potential OrbMol-v2 found likeliest. Saddles have transition-state theory's rates, and bonds that break without one a ceiling, from rejoining at every collision. The rates are for 10 Pa of the vapour in 100 Pa of N2, and are forward ones alone, so less is lost where the products rejoin. Surfaces, chains and routes of several steps aren't counted, and can be far faster. Against 5 measured rates of silanes' and aluminium alkyls' eliminations at high pressure, the rates were off by a mean factor of 18.1 in ωB97M-V, 19.8 in PBE0-D3(BJ) and 86.0 in r²SCAN-D4. As free-energy barriers, in ωB97M-V, 8 differences between them of over 0.2 eV (0.68 on average) were 29% off, and 100% had the right sign. So ωB97M-V missed our pass mark (tenfold, with differences under 50% off and 85% right in sign). No transition metal's rate was checked, nor the slowing at low pressure. These rates aren't in the simulation.", "Ru(CO)5": {"fastest_at_400_°C": "Ru(CO)5 → Ru(CO)4 + CO", "log10 of a ceiling on the calculated channels' forward rate per second at 200, 300 and 400 °C": {"ωB97M-V": [3.6, 5.0, 5.8], "PBE0-D3(BJ)": [2.6, 4.4, 5.4], "r²SCAN-D4": [2.2, 4.2, 5.2], "ωB97M(2)": [2.8, 4.5, 5.4], "CCSD(T)": [3.7, 5.1, 5.8]}}, "O2": {"fastest_at_400_°C": "O2 → 2 O", "log10 of a ceiling on the calculated channels' forward rate per second at 200, 300 and 400 °C": {"ωB97M-V": [-48.3, -38.7, -32.0], "PBE0-D3(BJ)": [-49.1, -39.4, -32.5], "r²SCAN-D4": [-51.4, -41.2, -34.1], "ωB97M(2)": [-47.9, -38.4, -31.7], "CCSD(T)": [-45.8, -36.6, -30.2]}}, "NH3": {"fastest_at_400_°C": "NH3 → NH2 + H", "log10 of a ceiling on the calculated channels' forward rate per second at 200, 300 and 400 °C": {"ωB97M-V": [-38.2, -29.6, -23.6], "PBE0-D3(BJ)": [-36.8, -28.6, -22.7], "r²SCAN-D4": [-36.3, -28.1, -22.3], "ωB97M(2)": [-38.4, -29.8, -23.8], "CCSD(T)": [-37.9, -29.4, -23.5]}}}}, "simulated_growth": {"about": "Simulated every 25 °C. Growth is the metal's atoms a nm² in the last cycle, and counts from 0.15. It's unlimited, as in chemical vapour deposition, if it's over 30 or if a dose of the precursor by itself still deposits over a quarter as much after 200 to 1,900 s of it, on the shared steps, which lack any traps or routes that this cycle's add. That deposit may then still be changing, by tenfold or more. What one reactant deposits otherwise is named at about that share, and etching is a net loss of the metal. Such rates assume an endless supply of gas. Self-limited growth needn't be saturated, since the cycle may clear the residues that stop a reactant by itself. A window is where growth is self-limited, the metal's share of the deposit is within 9 at.% of the film's, the precursor doesn't go on depositing with its residues, and no foreign solid is named. One is named only if it's favoured at the end of every dose (in unlimited growth, of the precursor's), among the elements and the incomplete set of compounds, nearly all binary, that were calculated. The face also has to hold over one atom a nm² of each of its foreign elements, even if only in whole ligands, so a solid may be favoured within a window too. Of several, the one that gains most for each of its atoms is named, though another may be more stable. All four functionals put every checked deposition from a halide, a carbonyl or RuO4 too far uphill, by about half of its enthalpy's mean size, so a lack of growth, or etching, may be false even where they agree.", "doubt": "The precursor's carbon has no sink in the model's main runs, so any that stays shuts the face, and limits the growth by assumption. A lack of deposition by the precursor alone, or a window's upper end, is therefore no sign that it's stable. In the other limit, if its carbon can also become graphite with no barrier, which may be too easy, the precursor alone first goes on depositing at 75 °C in rev-vdW-DF2. Only bare C atoms and chains become graphite, so any other fragments can jam the face, and delay that by over 100 K. RuO2 leaves as fast as its vapour pressure in the model allows at 500 °C in RPBE. That rate is an upper bound, and the pressure can be several powers of ten off, so any etching, onset or end of growth there is unsure. Whether rev-vdW-DF2 has a window rests on which adsorbates are assumed to crowd each other.", "rev-vdW-DF2": {"outcomes": {"50 to 75 °C": "self-limited growth", "100 to 375 °C": "unlimited growth", "400 to 650 °C": "unlimited growth, with solid C favoured"}, "°C": [100, 150, 200, 250, 300, 350, 400], "Ru in a cycle": [5.2, 60, 1500, 20000, 130000, 140000, 130000], "Ru from the precursor alone, with no sink for its carbon": [3.2, 57, 1500, 20000, 130000, 140000, 130000], "Ru from the precursor alone, if its residues can form solids, and its carbon graphite, with no barrier": [3.2, 57, 1500, 20000, 130000, 140000, 130000], "C left in broken ligands by its first dose": [0, 0, 0, 0, 0, 0, 0]}, "r²SCAN+rVV10": {"outcomes": {"50 to 75 °C": "self-limited growth, with solid RuO2 favoured", "100 to 125 °C": "self-limited growth", "150 to 425 °C": "unlimited growth", "450 to 650 °C": "unlimited growth, with solid C favoured"}, "°C": [100, 150, 200, 250, 300, 350, 400], "Ru in a cycle": [4.3, 6.9, 100, 2000, 22000, 130000, 130000], "Ru from the precursor alone, with no sink for its carbon": [0.066, 5.2, 100, 2000, 22000, 130000, 130000], "Ru from the precursor alone, if its residues can form solids, and its carbon graphite, with no barrier": [0.066, 5.2, 100, 2000, 22000, 130000, 130000], "C left in broken ligands by its first dose": [0, 0, 0, 0, 0, 0, 0.009]}, "optB88-vdW": {"outcomes": {"50 °C": "self-limited growth", "75 to 375 °C": "unlimited growth", "400 to 650 °C": "unlimited growth, with solid C favoured"}, "°C": [100, 150, 200, 250, 300, 350, 400], "Ru in a cycle": [7.7, 210, 4700, 50000, 140000, 140000, 130000], "Ru from the precursor alone, with no sink for its carbon": [5.5, 210, 4700, 50000, 140000, 140000, 130000], "Ru from the precursor alone, if its residues can form solids, and its carbon graphite, with no barrier": [5.5, 210, 4700, 50000, 140000, 140000, 130000], "C left in broken ligands by its first dose": [0, 0, 0, 0, 0, 0, 0]}, "RPBE": {"outcomes": {"50 to 650 °C": "unlimited growth"}, "°C": [100, 150, 200, 250, 300, 350, 400], "Ru in a cycle": [770, 16000, 130000, 150000, 140000, 140000, 130000], "Ru from the precursor alone, with no sink for its carbon": [770, 15000, 130000, 150000, 140000, 140000, 130000], "Ru from the precursor alone, if its residues can form solids, and its carbon graphite, with no barrier": [770, 15000, 130000, 150000, 140000, 140000, 130000], "C left in broken ligands by its first dose": [0, 0, 0, 0, 0, 0, 0]}, "rev-vdW-DF2, if every adsorbate crowds every other": {"50 to 500 °C": "no growth of Ru, with solid RuO2 favoured", "525 to 650 °C": "unlimited growth, with solid C favoured"}}, "one_simulated_cycle": {"about": "Cycle 3 of rev-vdW-DF2's simulation at 75 °C, on each nm². Only the largest amounts are given.", "doses": [{"dose": "Ru(CO)5", "gases_given_off_less_taken_up": {"CO2(g)": 5.1, "Ru(CO)5(g)": -4.3, "CO(g)": 2.5}, "left_after_its_purge": {"O*": 11, "CO*": 3.1, "Ru(CO)5*": 2.0, "Ru(CO)4*": 0.16}}, {"dose": "O2", "gases_given_off_less_taken_up": {"CO2(g)": 14, "O2(g)": -9.5}, "left_after_its_purge": {"O*": 16}}, {"dose": "NH3", "gases_given_off_less_taken_up": {}, "left_after_its_purge": {"O*": 16}}]}, "simulated_window_up_to_400_°C": {"rev-vdW-DF2": "50 to 75 °C", "r²SCAN+rVV10": "100 to 125 °C", "optB88-vdW": "50 °C", "RPBE": "none", "agreement": "The functionals disagree on whether there is one.", "rev-vdW-DF2, if every adsorbate crowds every other": "none", "what the precursor's own deposition leaves of each window if its carbon can also become graphite with no barrier": {"rev-vdW-DF2": "50 to 75 °C", "r²SCAN+rVV10": "100 to 125 °C", "optB88-vdW": "50 °C"}, "solids_within_a_cycle": "At 75 °C rev-vdW-DF2 favours solid RuO2 after O2, by 0.86 eV an atom; and RuO2 after NH3, by 0.71 eV an atom. The model keeps such atoms on top, for another dose to remove, so a real film may be less pure, or that solid.", "self-limited growth, without the window's other conditions": {"rev-vdW-DF2": "50 to 75 °C", "r²SCAN+rVV10": "50 to 125 °C", "optB88-vdW": "50 °C", "RPBE": "none"}}}